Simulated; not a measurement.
{"formula": "Tl2Te3", "space_group": "Cc", "property": "an insulator's gap by self-consistent GW, the same whatever the starting functional", "method": {"name": "QSGW, starting from the crystal as relaxed in r²SCAN+rVV10", "program": "VASP 6.6.1; our DFT code", "as_run": ["QSGW, by VASP on top of our DFT code's G₀W₀, on the structure that r²SCAN+rVV10 relaxed in our DFT code, without spin–orbit coupling or phonons. Starting from HSE06, the levels and orbitals are iterated in both G and the screening."], "by_quantity": ["band gap, least direct gap: QSGW"], "in_general": "Quasiparticle self-consistent GW iterates the levels and orbitals until they reproduce themselves, so it doesn't depend on the starting functional. Its screening lacks the attraction between electrons and holes and is too weak, so its gaps were 0.55 eV wider than measured ones on average over 154 crystals (Großmann and colleagues, 2025). Spin–orbit coupling and phonons, which both narrow gaps, are left out. Our DFT code calculates the first step and VASP the further cycles. Our own scripts extrapolate the first step in plane waves and k-points, add the cycles' change, corrected for their coarse mesh, and interpolate onto denser bands."}, "notes": ["QSGW, by VASP on top of our DFT code's G₀W₀, on the structure that r²SCAN+rVV10 relaxed in our DFT code, without spin–orbit coupling or phonons. Starting from HSE06, the levels and orbitals are iterated in both G and the screening."], "values": {"band_gap_by_QSGW_in_eV": 0.84, "least_direct_gap_by_QSGW_in_eV": 1.25}, "structure": {"cell": {"a": 12.005, "b": 6.732, "c": 10.298, "beta": 123}, "sites": [["Tl", "4a", 0, 0.0127, 0], ["Tl", "4a", 0.0747, 0.4112, 0.7403], ["Te", "4a", 0.266, 0.2326, 0.5206], ["Te", "4a", 0.2852, 0.3537, 0.1375], ["Te", "4a", 0.3308, 0.0511, 0.8013]], "relaxed_in": "r²SCAN+rVV10", "starting_structure": "a calculated one from the Materials Project"}, "notes_on_the_results": {"notes": ["Band gap by QSGW: 0.84 eV, indirect, from a point near k = (0.42, 0, −0.56) to a point near k = (0, 0.44, 0). The least direct gap is 1.25 eV, at a point near k = (0.15, 0.54, −0.01). Here k is in the reciprocal axes of the conventional cell.", "Between the two edge states HSE06 gives a gap of 0.74 eV, one step of GW from it gives 0.80 and QSGW gives 0.84.", "Spin–orbit coupling narrows r²SCAN's gap by 0.18 eV, which isn't included."], "on_the_method": {"caveats": ["The numerical error is about ±0.12 eV, its largest part from the first step's extrapolations."], "uncertainty_of_the_calculation": {"band gap": "0.12 eV"}}}, "run_times": {"this_calculation": ["Our DFT code, G₀W₀@HSE06 quasiparticle energies with their ground state, 2 runs (10 atoms, 867 bands, 100 eV screening cutoff): 41 s (9 k-points) and 69 s (18 k-points) on 16 vCPUs.", "Our DFT code, G₀W₀@r²SCAN quasiparticle energies with their ground state, 2 runs (10 atoms, 4 k-points): 13 s (867 bands, 100 eV screening cutoff) and 27 s (943 bands, 105 eV screening cutoff) on 4 vCPUs (AMD EPYC).", "Our DFT code, G₀W₀@r²SCAN quasiparticle energies with their ground state (10 atoms, 4 k-points, 1,770 bands, 165 eV screening cutoff): 29 s on 16 vCPUs (Intel Xeon).", "Our DFT code, G₀W₀@r²SCAN quasiparticle energies with their ground state (10 atoms, 4 k-points, 3,413 bands, 260 eV screening cutoff): 81 s on 60 vCPUs (AMD EPYC).", "Our DFT code, r²SCAN+rVV10 single point with band energies (10 atoms, 60 k-points, bands at 8 k-points): 19 s on 4 vCPUs (Intel Xeon 6975P-C).", "Our DFT code, r²SCAN single point, 2 runs (10 atoms): 9 s (36 k-points) and 28 s (108 k-points) on 4 vCPUs (Intel Xeon 6975P-C).", "Our DFT code, r²SCAN single point with band energies, 5 runs (10 atoms, 60 k-points): from 12 s (bands at 4 k-points) to 70 s (bands at 115 k-points) on 4 vCPUs, summing to 2.6 min.", "Our DFT code, r²SCAN+SOC single point with band energies (10 atoms, 48 k-points, with a search for the band edges over many further k-points): 4 s on one H100 GPU."]}}